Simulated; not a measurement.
{"formula": "WMnPt6", "space_group": "P4/mmm", "property": "electric field gradients and quadrupole couplings", "method": {"name": "r²SCAN", "program": "dft", "known_error": "These runs use the DFT code's usual PAW data, as the ground state did."}, "notes": ["The gradients are for atoms at rest. Vzz is the tensor's principal value of largest size. A coupling is the size of eQVzz/h, for the isotope's tabulated quadrupole moment Q (Stone, IAEA, INDC(NDS)-0833, 2021). A site's number counts its element's sites in the structure's order.", "Spin–orbit coupling is left out, which can move the gradients at and beside W and Pt. In our tests it moved some heavy elements' by next to nothing, and Bi's in Bi₂Se₃ by over half.", "The gradients are those of the magnetic state, whose order, uneven filling of the orbitals or slight distortion can give a site a gradient or an asymmetry that the structure's symmetry forbids. Where it makes a site's atoms differ, the largest is given. An NQR line leaves out the hyperfine field of that order, which would split it.", "The remaining notes are on the crystal's structure and ground state.", "r²SCAN can give a metal moments that are too large, or that the real one lacks, and can choose the wrong order."], "caution": "Some of these results are doubtful; see the notes after them.", "values": {"sites": {"W": {"Vzz_1e21_V_per_m2": 2.76, "asymmetry": 0.05}, "Mn": {"Vzz_1e21_V_per_m2": 1.34, "asymmetry": 0.04, "isotope": "55Mn", "quadrupole_coupling_size_MHz": 10.7, "highest_NQR_line_MHz": 3.21}, "Pt1": {"Vzz_1e21_V_per_m2": -4.94, "asymmetry": 0.05, "Vzz_axis": "along c"}, "Pt2": {"Vzz_1e21_V_per_m2": -3.99, "asymmetry": 0.01, "Vzz_axis": "along c"}, "Pt3": {"Vzz_1e21_V_per_m2": -8.01, "asymmetry": 0.16, "Vzz_axis": "at right angles to c"}}}, "structure": {"cell": {"a": 3.936, "c": 7.84}, "sites": [["W", "1a", 0, 0, 0], ["Mn", "1b", 0, 0, 0.5], ["Pt", "1c", 0.5, 0.5, 0], ["Pt", "1d", 0.5, 0.5, 0.5], ["Pt", "4i", 0, 0.5, 0.2433]], "relaxed_in": "r²SCAN", "starting_structure": "a calculated one, made by putting other elements into a structure from the Materials Project or the Crystallography Open Database and relaxing it with the learned potential PET-OMat"}, "ground_state": {"method": "r²SCAN", "program": "dft", "energy_above_hull_meV_per_atom": 11, "magnetic_order": "antiferromagnetic"}, "notes_on_the_results": {"notes": ["By Löwdin's projections in the DFT code, Pt1's d orbitals hold 8.91 electrons, and dxy + dx²−y² − (dxz + dyz)/2 − dz² is −0.09, with z along the axis of Vzz; Pt2's d orbitals hold 9.07 electrons, and dxy + dx²−y² − (dxz + dyz)/2 − dz² is +0.09, with z along the axis of Vzz; Pt3's d orbitals hold 8.96 electrons, and dxy + dx²−y² − (dxz + dyz)/2 − dz² is −0.02, with z along the axis of Vzz. These counts move charge from anions to cations, so they compare only between sites with like neighbours, and to about 0.03 electron. A positive imbalance makes Vzz more positive, but uneven p orbitals, which aren't counted, often outweigh it.", "The gradient at Pt1, Pt2 and Pt3 is what is left of large parts that cancel.", "At W and Mn, a coarser mesh of k-points may change the gradient by up to a quarter, or by 0.04 × 10²¹ V/m² where it is small.", "We haven't compared a gradient at W, Pt1, Pt2 and Pt3 with measurement, so the known error doesn't cover it."]}, "run_times": {"this_property": ["r²SCAN single point with electric field gradients (16 atoms, 704 k-points, spin-polarised): 2.0 min on 16 vCPUs (Intel Xeon).", "r²SCAN single point with electric field gradients on a coarser k-mesh as a check (16 atoms, 400 k-points, spin-polarised): 2.1 min on 16 vCPUs (Intel Xeon).", "r²SCAN single point (16 atoms, 400 k-points, spin-polarised): 50 s on 16 vCPUs (AMD EPYC).", "Together these used 79 vCPU-minutes."]}}